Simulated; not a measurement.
{"formula": "AgCuS", "space_group": "Pnma", "property": "point defect", "of": {"defect": "Co on Cu's site"}, "method": {"name": "r²SCAN supercell at one k-point, searched from several starting structures in PBEsol, corrected for its size, and set against HSE06's band edges", "program": "VASP 6.6.1, with our DFT code for the band edges and the permittivity, and pydefect 0.10.1 for the correction", "known_error": "Twenty-nine levels of Ti to Cu, nearly all in tetrahedral semiconductors, were 0.2 eV from measured ones on average, but both in gaps of over 3.5 eV were 0.8 too high; formation energies were 0.5 eV off for Schottky and Frenkel pairs, nearly all in halides, and a like calculation of neutral oxygen vacancies was 0.8 eV off."}, "notes": ["Charges from +4 to −2 were calculated, in a supercell of 48 atoms whose images lie 10.3 Å apart. There, at one mean-value k-point, away from Γ, VASP relaxed 36 defect structures with PBEsol, and then, with r²SCAN, the best at each charge that the defect held. A relaxation stops, often at its first step in the second functional, once it is predicted to gain under 4 meV more in the first or 8 meV in the second, and that gain is counted. One that runs out of steps may have up to 50 meV left. The size correction (after Kumagai and Oba) uses a static permittivity of 12 to 22 by axis.", "Aligned by the mean electrostatic potential, HSE06's valence-band top lies 0.68 eV below r²SCAN's, and its conduction-band bottom 0.12 eV below r²SCAN's, whose gap is 0.66 eV with the supercell's settings. Unless it is said below, a deep level stays put while those edges move, so its depth changes by that edge's shift.", "Where Co has a partly filled d or f shell, its levels are less sure, since r²SCAN misplaces such a shell.", "The remaining notes are on the crystal's structure and ground state.", "A measured crystal that otherwise matches it is reported with a distortion to a lower symmetry, which the calculated one lacks.", "r²SCAN puts Cu's and Ag's filled d levels too high, so such a compound's gap is typically 0.6 to 1.1 eV too narrow, and can close."], "caution": "Some of these results are doubtful; see the notes after them.", "structure": {"cell": {"a": 8.156, "b": 3.98, "c": 6.577}, "sites": [["Ag", "4c", 0.0127, 0.25, 0.1787], ["Cu", "4c", 0.24, 0.25, 0.8015], ["S", "4c", 0.2268, 0.25, 0.4519]], "relaxed_in": "r²SCAN", "starting_structure": "a measured one from the Crystallography Open Database"}, "values": {"host_band_gap_eV": 1.22, "stable_charges": [1, 0], "transition_levels": [{"charges": "+1/0", "above_valence_band_eV": 0.41, "below_conduction_band_eV": 0.82}], "formation_energy_with_fermi_level_at_valence_band_top_eV": {"+1": 0.76, "0": 1.17, "-1": 2.54, "-2": 4.48}, "formation_energy_with_fermi_level_in_mid_gap_eV": 1.17, "growth_for_these_energies": {"favours_the_defect": "most", "chemical_potentials_from_elements_at_0_K_eV": {"Co": -0.88, "Cu": -0.17}, "in_equilibrium_with": ["the phases into which the crystal would decompose, in its place", "solid Cu₃S₂ (structure by analogy)", "solid CuS from our own calculations", "solid CuCo₂S₄ from the Materials Project"]}, "unpaired_electrons": {"+1": 3, "0": 2}, "capture_of_a_carrier": {"charge_before": 1, "captures": "electron", "zero_phonon_line_eV": 0.82, "relaxation_energy_eV": 0.23, "mean_phonon_energy_meV": 10, "huang_rhys_factor": 23.7, "classical_barrier_to_nonradiative_capture_eV": 0.37, "emission_peak_if_radiative_eV": 0.58, "emission_width_at_300_K_eV": 0.26}}, "ground_state": {"method": "r²SCAN", "program": "our DFT code", "energy_above_hull_meV_per_atom": 17, "magnetic_order": "none"}, "notes_on_the_results": {"notes": ["No negative state was found to be stable in the gap (though the crossing (0/−1) lies only 0.15 eV inside the conduction band).", "At a charge of +1, with three unpaired electrons and 75% of the atoms' spin on one Co, it has 3 S at 2.25 Å, where Cu had 3 S at 2.24 to 2.30 Å. At a charge of 0, with two unpaired electrons and 93% of the atoms' spin on one Co, it has 3 S at 2.21 to 2.35 Å, where Cu had 3 S at 2.24 to 2.30 Å.", "These energies put the crystal 17 meV per atom above its competing phases of other formulas, which is within the functional's error, so it is taken as level with them, which narrows the chemical potentials' range or fixes them.", "At a charge of +1 the defect can capture an electron from the conduction-band bottom, which frees 0.82 eV. The atoms then move, by 4.1 amu^½ Å in mass-weighted distance, and give 0.23 eV to phonons, so the emission peaks at 0.58 eV. Of that relaxation, 0.06 eV is the correction for the cell's size, mostly for the ions' polarisation beyond it. The motion and its forces are only those within the cell. By the forces that set off that motion, the phonons' mean energy is 10 meV, and so the Huang–Rhys factor is 24. That makes the band 0.11 eV wide at half its height in the cold, and 0.26 eV at 300 K. The two states' parabolas cross 0.37 eV up, which is the classical barrier to capture without light. Any error in HSE06's gap passes into these energies. Stiff modes rule the phonons' mean energy, so the Huang–Rhys factor is a lower bound. This isn't the light of a transition within Co's own d or f shells, which wasn't calculated. In our tests in GaN, this method's emission peaks were 0.15 to 0.9 eV too low.", "With the Fermi level at the valence-band top, the formation energy is 2.99 eV at a charge of +2. By these runs that charge is never stable, and in a larger cell the defect may not keep it.", "The level (+1/0) lies inside r²SCAN's own valence band, and would leave the gap if it moved with that edge to HSE06's. Only the nearest neighbours are listed, so longer bonds may be left out.", "The remaining notes are on the crystal's structure and ground state.", "The crystal's relaxation began in space group Pmc2_1 with 12 atoms in the primitive cell, and ended within 0.03 Å of the higher symmetry of space group Pnma."]}, "run_times": {"this_property": ["Our DFT code, r²SCAN single point (12 atoms, 54 k-points): 10 s on 4 vCPUs (AMD EPYC).", "Our DFT code, HSE06 single point with band energies (12 atoms, 72 k-points, bands at 2 k-points): 2.3 min on 16 vCPUs (AMD EPYC).", "Our DFT code, r²SCAN single point with band energies (12 atoms, 108 k-points, bands at 4 k-points): 13 s on 4 vCPUs (AMD EPYC).", "Our DFT code, r²SCAN DFPT Γ-point phonons, permittivity and Born charges with their ground state (12 atoms, 200 k-points, further k-points of its own for the field's response): 2.1 min on 16 vCPUs (AMD EPYC).", "pydefect, finite-size charge corrections, 35 runs: 2 to 4 s each on 4 vCPUs (AMD EPYC), summing to 1.9 min.", "Its runs, timed or not, include those on the perfect crystal, and any on an element, but not those behind its hull of competing phases."]}}